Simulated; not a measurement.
{"series": "Binding of Cl⁻, to give Mo(III) with n × chloride, at a net charge of +3 − n", "what_changes": "the number of ligands, n", "about": "These values are gathered from the members' own records, and the series may have further members that aren't given here. A pair of members is compared in the methods that have both. The methods disagree on it if two put it in opposite orders, each by more than any stated margin, and it's otherwise too close to tell if one is within that margin. Signs are counted likewise. A percentage is null where the mean size is within the margin. Agreement between methods doesn't show that they're right.", "quantities": [{"quantity": "log₁₀ K of binding, with 12 outer waters", "methods_and_checks": ["Single points in def2-TZVPD and SMD water, with any CCSD(T) in a local approximation (DLPNO) and near its basis limit, on B3LYP-D4's structures and vibrations of the lowest forms that a learned potential proposed, at 25 °C. Any CCSD(T) has ωB97M-V's outer waters. All methods share their arrangements, which scatter by about 6 kJ/mol a solute, so small differences between members may be chance. Against 553 binding constants that were measured, or follow from measured constants, ωB97M-V's values with 12 outer waters were 2.5 powers of ten off on average (50% of their mean size), with a mean error of +1.8. The other methods' average misses were: PBE0-D3(BJ) 3.3, r²SCAN-D4 2.9, CCSD(T) 2.5 (on 131). Between like-charged cases that differ only in the ion or the ligand, the 2741 changes were off by 67% of their measured mean size, and 92% of the 1754 of a power of ten or more had the right sign. Within one oxidation state, the 2708 changes were off by 67% of their measured mean size, and 92% of the 1736 of a power of ten or more had the right sign. The check of ωB97M-V, whose marks were 2 powers of ten, 50% and 85%, was missed."], "members": [{"member": "n = 1", "note": "[Mo(H₂O)₆]³⁺ + Cl⁻ ⇌ [MoCl(H₂O)₅]²⁺ + H₂O.", "ωB97M-V": 2.4, "PBE0-D3(BJ)": 2.2, "r²SCAN-D4": 2.2}, {"member": "n = 2", "note": "[MoCl(H₂O)₅]²⁺ + Cl⁻ ⇌ [MoCl₂(H₂O)₄]⁺ + H₂O.", "ωB97M-V": 0.4, "PBE0-D3(BJ)": 1.1, "r²SCAN-D4": 0.6}], "agreement": {"margin": 0.5, "all methods": {"on_each_member's_sign": {"agree": 1, "disagree": 0, "too_close_to_tell": 1}, "on_each_pair's_order": {"agree": 1, "disagree": 0}}, "PBE0-D3(BJ) against ωB97M-V": {"on_each_member's_sign": {"agree": 1, "disagree": 0, "too_close_to_tell": 1}, "on_each_pair's_order": {"agree": 1, "disagree": 0}, "mean_difference": 0.25, "mean_absolute_difference_as_percent_of_the_mean_size": 32.1, "mean_absolute_difference_in_changes_between_members_as_percent_of_their_mean_size": 45.0}, "r²SCAN-D4 against ωB97M-V": {"on_each_member's_sign": {"agree": 1, "disagree": 0, "too_close_to_tell": 1}, "on_each_pair's_order": {"agree": 1, "disagree": 0}, "mean_difference": 0.0, "mean_absolute_difference_as_percent_of_the_mean_size": 14.3, "mean_absolute_difference_in_changes_between_members_as_percent_of_their_mean_size": 20.0}}}, {"quantity": "log₁₀ K of binding, with no outer waters", "methods_and_checks": ["Single points in def2-TZVPD and SMD water, with any CCSD(T) in a local approximation (DLPNO) and near its basis limit, on B3LYP-D4's structures and vibrations of the lowest forms that a learned potential proposed, at 25 °C. Each species' form was chosen by ωB97M-V, allowing for outer waters, and so needn't be its lowest without them, or in another method. Against 553 binding constants that were measured, or follow from measured constants, ωB97M-V's values with no outer waters were 9.3 powers of ten off on average (185% of their mean size), with a mean error of +9.3. The other methods' average misses were: PBE0-D3(BJ) 10.0, r²SCAN-D4 10.1, LC-ωPBE-D3(BJ) 10.4, CCSD(T) 9.1 (on 188). Between like-charged cases that differ only in the ion or the ligand, the 2741 changes were off by 121% of their measured mean size, and 93% of the 1754 of a power of ten or more had the right sign. Within one oxidation state, the 2708 changes were off by 120% of their measured mean size, and 93% of the 1736 of a power of ten or more had the right sign. The check of ωB97M-V, whose marks were 2 powers of ten, 50% and 85%, was missed."], "members": [{"member": "n = 1", "note": "[Mo(H₂O)₆]³⁺ + Cl⁻ ⇌ [MoCl(H₂O)₅]²⁺ + H₂O.", "ωB97M-V": 11.7, "PBE0-D3(BJ)": 12.7, "r²SCAN-D4": 12.9, "LC-ωPBE-D3(BJ)": 12.0}, {"member": "n = 2", "note": "[MoCl(H₂O)₅]²⁺ + Cl⁻ ⇌ [MoCl₂(H₂O)₄]⁺ + H₂O.", "ωB97M-V": 11.3, "PBE0-D3(BJ)": 12.1, "r²SCAN-D4": 12.2, "LC-ωPBE-D3(BJ)": 11.6}], "agreement": {"margin": 0.5, "all methods": {"on_each_member's_sign": {"agree": 2, "disagree": 0}, "on_each_pair's_order": {"agree": 0, "disagree": 0, "too_close_to_tell": 1}}, "PBE0-D3(BJ) against ωB97M-V": {"on_each_member's_sign": {"agree": 2, "disagree": 0}, "on_each_pair's_order": {"agree": 0, "disagree": 0, "too_close_to_tell": 1}, "mean_difference": 0.9, "mean_absolute_difference_as_percent_of_the_mean_size": 7.8, "mean_absolute_difference_in_changes_between_members_as_percent_of_their_mean_size": null}, "r²SCAN-D4 against ωB97M-V": {"on_each_member's_sign": {"agree": 2, "disagree": 0}, "on_each_pair's_order": {"agree": 0, "disagree": 0, "too_close_to_tell": 1}, "mean_difference": 1.05, "mean_absolute_difference_as_percent_of_the_mean_size": 9.1, "mean_absolute_difference_in_changes_between_members_as_percent_of_their_mean_size": null}, "LC-ωPBE-D3(BJ) against ωB97M-V": {"on_each_member's_sign": {"agree": 2, "disagree": 0}, "on_each_pair's_order": {"agree": 0, "disagree": 0, "too_close_to_tell": 1}, "mean_difference": 0.3, "mean_absolute_difference_as_percent_of_the_mean_size": 2.6, "mean_absolute_difference_in_changes_between_members_as_percent_of_their_mean_size": null}}}, {"quantity": "the product's shortest bond from the centre to that ligand, in Å", "methods_and_checks": ["B3LYP-D4 in C-PCM water, with no outer waters. Each species' form was chosen by ωB97M-V, allowing for outer waters, and so needn't be its lowest without them, or in another method."], "members": [{"member": "n = 1", "note": "In [MoCl(H₂O)₅]²⁺.", "B3LYP-D4": 2.39}, {"member": "n = 2", "note": "In [MoCl₂(H₂O)₄]⁺.", "B3LYP-D4": 2.419}]}]}